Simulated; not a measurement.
{"formula": "GaAlAs2", "space_group": "R3m", "property": "point defect", "of": {"defect": "Ga on Al's site"}, "method": {"name": "HSE06 supercell at one k-point, with the atoms held where r²SCAN left them after a search in PBEsol, and corrected for its size", "program": "VASP 6.6.1, with our DFT code for the band gap and the permittivities, and pydefect 0.10.1 for the correction", "known_error": "This sort of defect wasn't checked systematically, but donors' levels deeper than 0.1 eV were 0.3 eV from measured ones on average, and anion vacancies' 0.5 eV."}, "notes": ["Charges from +2 to −2 were calculated, in a supercell of 48 atoms whose images lie 10.6 Å apart. There, at one mean-value k-point, away from Γ, VASP relaxed 13 defect structures with PBEsol, and then, with r²SCAN, the best at each charge that the defect held. A relaxation stops, often at its first step in the second functional, once it is predicted to gain under 4 meV more in the first or 8 meV in the second, and that gain is counted. One that runs out of steps may have up to 50 meV left. The size correction (after Kumagai and Oba) uses a static permittivity of 11.7 to 11.8 by axis.", "VASP then ran HSE06 on one of the defect's structures and on the perfect cell, with the atoms held. Those are the states that were stable in r²SCAN or might become so, and the hybrid hasn't tested any other charge. The valence-band top is the perfect cell's highest level, moved by r²SCAN's step from its k-point to the true top, and the gap of 1.7 eV is HSE06's by our DFT code.", "An electron that might trap itself beside it wasn't sought. Only the nearest neighbours are listed, so longer bonds may be left out.", "The remaining notes are on the crystal's structure and ground state.", "The gap in r²SCAN is typically 20 to 30% too narrow, by our tests."], "structure": {"cell": {"a": 4.012, "c": 19.652}, "sites": [["Ga", "3a", 0, 0, 0], ["Al", "3a", 0, 0, 0.4995], ["As", "3a", 0, 0, 0.125], ["As", "3a", 0, 0, 0.6247]], "relaxed_in": "r²SCAN", "starting_structure": "a calculated one from the Materials Project"}, "values": {"host_band_gap_eV": 1.72, "stable_charges": [0], "transition_levels": []}, "ground_state": {"method": "r²SCAN", "program": "our DFT code", "energy_above_hull_meV_per_atom": 3, "magnetic_order": "none"}, "notes_on_the_results": {"notes": ["The defect is neutral at every Fermi level, with no level found in the gap. No positive state was found to be stable in the gap. No negative state was found to be stable in the gap.", "Counting from the valence-band top, the study from r²SCAN's energies, in the same gap, has no level in the gap.", "At a charge of 0, it has 4 As at 2.46 Å, where Al had 4 As at 2.45 Å."]}, "run_times": {"this_property": ["Our DFT code, r²SCAN single point (4 atoms, 108 k-points): 4 s on 4 vCPUs (AMD EPYC).", "Our DFT code, HSE06 single point with band energies (4 atoms, 196 k-points, bands at 1 k-point): 27 s on 16 vCPUs (AMD EPYC).", "Our DFT code, r²SCAN single point with band energies (4 atoms, 196 k-points, bands at 4 k-points): 8 s on 4 vCPUs (AMD EPYC).", "Our DFT code, r²SCAN DFPT Γ-point phonons, permittivity and Born charges with their ground state (4 atoms, 256 k-points, 864-point k-mesh for the density and further k-points of its own for the field's response): 47 s on 4 vCPUs (AMD EPYC 9R45).", "pydefect, finite-size charge corrections, 12 runs: 2 to 3 s each on 4 vCPUs (AMD EPYC), summing to 26 s.", "Its runs, timed or not, include those on the perfect crystal, and the semilocal search for the defect's structures."]}}